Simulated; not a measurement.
{"formula": "NaTl2NpBr8", "space_group": "P2/m", "property": "relaxed structure and formation energy", "method": {"name": "r²SCAN+rVV10", "program": "dft", "known_error": "On compounds of Pa to Cm in our tests, with or without rVV10, it missed over 50 measured formation enthalpies by 0.07 to 0.08 eV per atom and 147 volumes by 2.2% on average."}, "notes": ["A learned potential took the relaxation's first steps, and DFT finished it. No distortion of lower symmetry was looked for, except any that an order of spins or orbitals brings, so the crystal may be unstable against one.", "The values with spin–orbit coupling rest on a further run, with no atom moved and the spins started along c. All the others leave it out. With Pa to Cm we haven't tested the coupling's effect on the formation energy against measurement, and it can differ much between functionals and between programs.", "The hull is built from a list of measured and predicted phases of these elements, in the same method. Most of those were relaxed by a learned potential and then loosely by DFT, which in a few left the potential's cell as it was.", "In our tests the cohesive energies of Th to Cm missed by up to 1 eV per atom.", "Without spin–orbit coupling, which lowers free atoms of Tl, Pb, Bi and Po, the cohesive energy is too high.", "The states at the Fermi level are averaged over about 0.1 eV.", "A label such as Br1 counts that element's sites, in the structure's order.", "The formation energy is relative to bcc Na, hcp Tl, α-Np and solid Br₂.", "Our list of phases has no other structure of this formula, so none was compared.", "A partly filled 5f shell has several states in r²SCAN, and a calculation can end in one that is up to 0.1 eV per atom above the lowest, with another gap and another ranking of the magnetic orders.", "The moments on neptunium are the spins alone, without the orbital moment, which opposes the spin and is usually as large or larger. The real moments on neptunium, and their order, may be quite different, or they may vanish.", "Neptunium has no stable isotope, so this crystal is radioactive.", "r²SCAN+rVV10 can give a metal moments that are too large, or that the real one lacks, and can choose the wrong order."], "caution": "Some of these results are doubtful; see the notes after them.", "values": {"formation_energy_eV_per_atom": -1.241, "energy_above_hull_meV_per_atom": 101, "cohesive_energy_eV_per_atom": 3.12, "band_gap_eV": 0.0, "states_at_fermi_level_per_eV_per_atom": 0.5, "unenhanced_sommerfeld_coefficient_mJ_per_K2_per_mol_of_atoms": 1.19, "density_g_per_cm3": 5.16, "volume_Å3_per_atom": 35.06, "magnetic_order": "antiferromagnetic", "kind_of_order_is_decided_in_this_method": false, "net_moment_μB_per_formula_unit": 0.0, "formation_energy_with_spin_orbit_eV_per_atom": -1.202, "band_gap_with_spin_orbit_eV": 0.0, "states_at_fermi_level_with_spin_orbit_per_eV_per_atom": 0.46, "dimensions_of_bonding": 3, "is_polar": false, "nearest_neighbours_Å": {"Np–Br": 2.75, "Na–Br": 2.89, "Tl–Br": 2.94}, "neighbours": {"Na": "6 Br (2 at 2.89 and 4 at 3.05 Å) [NaBr₆ octahedron, angles 76 to 104°]", "Tl": "6 Br (2 at 2.94, 2 at 3.16 and 2 at 3.19 Å) [TlBr₆ octahedron, angles 86 to 96°]", "Np": "6 Br (2 at 2.75 and 4 at 2.77 Å) [NpBr₆ octahedron, angles 86 to 94°]", "Br1": "1 Na at 2.89 Å and 2 Tl at 2.94 Å", "Br2": "1 Np at 2.75 Å and 2 Tl at 3.19 Å", "Br3": "1 Np at 2.77 Å, 1 Na at 3.05 Å and 1 Tl at 3.16 Å"}, "lowest_mixture_of_other_formulas": [{"formula": "Tl2NpBr6", "space_group": "P2_1/c", "share_of_atoms": 0.562, "formation_energy_eV_per_atom": -1.379, "structure_is_from": "Alexandria"}, {"formula": "Na2NpBr6", "space_group": "P-3m1", "share_of_atoms": 0.188, "formation_energy_eV_per_atom": -1.706, "structure_is_by_analogy": true}, {"formula": "TlBr3", "space_group": "C2/m", "share_of_atoms": 0.167, "formation_energy_eV_per_atom": -0.577, "structure_is_by_analogy": true}, {"formula": "NaBr", "space_group": "Fm-3m", "share_of_atoms": 0.083, "formation_energy_eV_per_atom": -1.8, "structure_is_from": "the Materials Project"}], "energy_above_that_mixture_meV_per_atom": 101}, "structure": {"cell": {"a": 6.683, "b": 8.856, "c": 7.11, "beta": 90.75}, "sites": [["Na", "1a", 0, 0, 0], ["Tl", "2l", 0.5, 0.2434, 0.5], ["Np", "1b", 0, 0.5, 0], ["Br", "2m", 0.2593, 0, 0.3292], ["Br", "2n", 0.2139, 0.5, 0.3327], ["Br", "4o", 0.2442, 0.2704, 0.8699]], "relaxed_in": "r²SCAN+rVV10", "before_relaxation": {"source": "a calculated one from the Alexandria database", "space_group": "P2/m", "cell": {"a": 7.064, "b": 9.302, "c": 7.421, "beta": 93.16}, "sites": [["Na", "1a", 0, 0, 0], ["Tl", "2l", 0.5, 0.2335, 0.5], ["Np", "1b", 0, 0.5, 0], ["Br", "2m", 0.2561, 0, 0.3127], ["Br", "2n", 0.199, 0.5, 0.3191], ["Br", "4o", 0.2275, 0.2909, 0.8769]]}}, "notes_on_the_results": {"notes": ["Through its 6 Br, Na shares edges with 2 Np, and corners with 8 Tl. Through its 6 Br, Tl shares edges with 2 Tl, and corners with 4 Na and 4 Np. Through its 6 Br, Np shares edges with 2 Na, and corners with 8 Tl.", "The crystal's strongest bonds, judged by their lengths, formed layers before its relaxation, and now form a three-dimensional network. A bond that joins them, Tl–Br, has shortened from 3.52 to 3.16 Å.", "The magnetic order is undecided, since the orders that were compared may have ended in different structures or states.", "Its Fermi level lies about 0.3 eV below a gap of about 0.8 eV, with 2 holes between them for every 24 atoms. r²SCAN puts the filled 5f levels of neptunium too high and the empty ones too low, which can close a gap. Such salts are usually insulators, so the real crystal may well have a gap."]}, "run_times": {"relaxation_and_ground_state": ["The learned potential PET-OMat, first guess at the structure, which DFT may not use (12 atoms): 10 s on 4 vCPUs (AMD EPYC).", "r²SCAN+rVV10 single point, 2 runs (12 atoms): 61 s (24 k-points, spin-polarised) and 80 s (72 k-points, light settings) on 4 vCPUs.", "r²SCAN+rVV10 single point, 25 runs (spin-polarised, light settings): from 22 s (12 atoms, 72 k-points) to 1.9 min (12 atoms, 64 k-points) on 16 vCPUs, summing to 23 min.", "r²SCAN+rVV10 relaxation, 8 runs (spin-polarised): from 2.2 min (12 atoms, 96 k-points, 4 steps) to 8.5 min (24 atoms, 48 k-points, 11 steps) on 16 vCPUs (Intel Xeon), summing to 38 min.", "r²SCAN+rVV10 single point with band energies (24 atoms, 100 k-points, bands at 113 k-points, spin-polarised): 7.6 min on 16 vCPUs (Intel Xeon).", "r²SCAN+rVV10 single point with density of states (24 atoms, 24 k-points, 192-point k-mesh for the density of states, spin-polarised): 78 s on 16 vCPUs (Intel Xeon).", "r²SCAN+rVV10+SOC single point with density of states (24 atoms, 24 k-points, 192-point k-mesh for the density of states): 68 min on 16 vCPUs (Intel Xeon).", "Together these used 37 vCPU-hours."]}}